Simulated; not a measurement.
{"formula": "Sc4FeIn", "space_group": "C2/c", "property": "magnetic ground state among collinear orders", "method": {"name": "r²SCAN", "program": "dft", "known_error": "On metals of V to Ni other than oxides and halides in our tests, it told rightly whether a magnet has a net moment or is an antiferromagnet in 82 of 96, made strong magnets' net moments 14% too large on average, and gave moments to 13 of 22 that have no magnetic order. Its competing phases and elements may have used any of our builds. Put on one zero, their energies agreed within 0.13 meV per atom in nine of ten, but about one magnetic run in fifty ended in another state."}, "notes": ["The moments are spins alone, and a site's is that within a sphere whose radius is about 0.4 of its atom's shortest bond.", "A label such as Sc1 counts that element's sites, in the structure's order.", "The polarisation is averaged over about 0.1 eV.", "Moments that are too large can reverse the polarisation's sign, as they do in iron.", "r²SCAN puts the magnetic metals Cr, Fe and Co too low in energy beside many of their compounds, so one that has been made can seem unstable, most of all where that element is among its competing phases.", "In our tests r²SCAN made most magnetic metals' net moments too large, a few by over half. A weak moment can be several times too large, and even a large one may not be real."], "caution": "Some of these results are doubtful; see the notes after them.", "values": {"magnetic_order": "ferrimagnetic", "kind_of_order_is_decided_in_this_method": false, "net_moment_μB_per_formula_unit": 0.99, "magnetisation_T": 0.086, "site_moments_μB": {"Sc1": 0.38, "Sc2": 0.36, "Fe": -2.04}, "spin_polarisation_at_fermi_level_percent": 6, "list_of_orders": [{"order": "parallel spins on Fe", "energy_meV_per_magnetic_atom": 0}, {"order": "spins opposed in none of the Fe–Fe pairs at 2.75 Å and all at 7.48 Å", "energy_meV_per_magnetic_atom": 3.7}, {"order": "spins opposed in none of the Fe–Fe pairs at 2.75 Å and half at 7.48 Å", "energy_meV_per_magnetic_atom": 12.5}, {"order": "spins opposed in half of the Fe–Fe pairs at 2.75 Å and 1/3 at 7.48 Å", "energy_meV_per_magnetic_atom": 98}, {"order": "spins opposed in all of the Fe–Fe pairs at 2.75 Å and half at 7.48 Å", "energy_meV_per_magnetic_atom": 134}]}, "structure": {"cell": {"a": 8.257, "b": 12.486, "c": 5.497, "beta": 109.25}, "sites": [["Sc", "8f", 0.1088, 0.1683, 0.0564], ["Sc", "8f", 0.2206, 0.4252, 0.3632], ["Fe", "4e", 0, 0.0009, 0.25], ["In", "4e", 0, 0.6291, 0.25]], "relaxed_in": "r²SCAN", "starting_structure": "a calculated one from the Alexandria database"}, "ground_state": {"method": "r²SCAN", "program": "dft", "energy_above_hull_meV_per_atom": 100}, "notes_on_the_results": {"notes": ["By their coarse meshes of k-points, the list's energies can be several meV off.", "The magnetic order is undecided, since the lowest states are too close to rank with confidence. One of them has opposed spins and no net moment, and the values are for another. The largest moments, on Fe, are outweighed by an opposed spin that is spread over the other atoms and between them.", "This is the lowest state found from 17 collinear starts. The list's distances and energies, per Fe, are from rougher runs with fewer k-points, on the structure relaxed from parallel spins. With the two compared states relaxed and with the full k-points, the best other state whose large spins aren't parallel lies 0.7 meV per Fe higher. The list leaves out further states, from +100 up."]}}